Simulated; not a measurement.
{"formula": "CaAg6Sn2", "space_group": "P4/mmm", "property": "band gap", "method": {"name": "HSE06, without phonons or spin–orbit coupling", "program": "dft", "known_error": "In our tests HSE06 closed several narrow gaps, of up to 0.3 eV, and an optical one of 0.75 eV. A zero can also be false where the real crystal has a lower symmetry."}, "notes": ["The remaining notes are on the crystal's structure and ground state.", "r²SCAN puts grey tin, the reference for Sn, about 0.1 eV per atom too far below white tin, the metal (against the real difference in Mehl et al., arXiv:2010.07168). So a metal's formation energy can be about 0.1 eV too high for each Sn atom, as our fit to measured intermetallics also finds, with a wide scatter. That changes its energy above the hull only where elemental Sn is a competing phase."], "values": {"band_gap_eV": 0.0, "band_gap_with_spin_orbit_eV": null}, "structure": {"cell": {"a": 4.57, "c": 9.257}, "sites": [["Ca", "1a", 0, 0, 0], ["Ag", "1b", 0, 0, 0.5], ["Ag", "1d", 0.5, 0.5, 0.5], ["Ag", "4i", 0, 0.5, 0.3163], ["Sn", "2h", 0.5, 0.5, 0.1498]], "relaxed_in": "r²SCAN", "starting_structure": "a calculated one from the Alexandria database"}, "ground_state": {"method": "r²SCAN", "program": "dft", "energy_above_hull_meV_per_atom": 58, "band_gap_eV": 0.0, "band_gap_with_spin_orbit_eV": 0.0, "magnetic_order": "none"}, "notes_on_the_results": {"notes": ["HSE06 with spin–orbit coupling wasn't run, since so plain a metal would have no gap with it either."]}, "run_times": {"this_property": ["HSE06 single point with band energies (9 atoms, 72 k-points, bands at 8 k-points): 27 s on 16 vCPUs (AMD EPYC)."]}}